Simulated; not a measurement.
{"material": "amorphous Si₆₀La₂₁Ca₁₉ oxynitride with 34% N", "family": "silicate glasses and oxynitrides", "design": {"base": "Si", "second": "Ca", "second_percent": 19, "third": "La", "third_percent": 21, "fourth": null, "fourth_percent": 0, "nitrogen": 34}, "nominal_atomic_percent": {"Ca": 7.73, "La": 8.55, "N": 20.16, "O": 39.14, "Si": 24.42}, "method": "One cell of this glass, which learned potentials quenched from the melt and DFT then relaxed. One cell's values scatter about the glass's. Springs kept the hot anions from pairing. So fast a quench leaves more disorder than a real glass has, and the composition may really crystallise or unmix. VASP then calculated the cells in r²SCAN+rVV10 at one k-point, without spin. A cell counts as relaxed if no force is over 0.15 eV/Å. A learned potential proposes how the ions follow a strain or a field, and directions in which it slides are pinned. That can leave one cell's modulus a fifth too high. The moduli are Voigt's averages, an upper bound. Neighbours are counted within 1.32 times the cation's usual distance to its three nearest anions, and their means are over the cations. The mean bond length averages each kind of bond's median. The formation energy is from the elements' crystals and molecules, whose runs had their own cutoff and k-meshes, with no correction. The electrons' responses are plain r²SCAN's. The spectrum is of independent electrons on a finer mesh, with the empty bands raised by HSE06's shift. Tauc's line is fitted where α is 30,000 to 200,000 per cm, and no gap is given where it ends well below the cells' lowest transitions. The index is at 633 nm, from ε∞ in a finite field, with that spectrum's dispersion.", "check_against_measurements": {"summary": "Against measurements on dense films and bulk glasses of oxides and oxynitrides, this method's mean error, and its root-mean-square error in a change, were: density 1% low and 5% (45 cases); Young's modulus 18% low and 21% (29 cases); index 1% high and 3% (34 cases); dielectric constant κ 3% low and 37% (76 cases); Tauc gap 13% low and 23% (31 cases, and 1 with no value). Over amorphous materials of all sorts, they were 1% high and 2% for 50 bond lengths, and 1% high and 13% for 53 coordination numbers. No formation energy or thermal conductivity was compared.", "properties": {"density": {"bar": "met", "least_change_taken_as_resolved": "12%"}, "Young's modulus": {"bar": "missed, with an error in a change of 21% (23% among films), against a bar of 11% and 64% for predicting no change", "least_change_taken_as_resolved": "26%"}, "refractive index": {"bar": "missed, with an error in a change of 4.1% among films, against a bar of 3.5% and 19% for predicting no change", "least_change_taken_as_resolved": "7%"}, "dielectric constant κ": {"bar": "missed, with an error in a change of 37% (45% among films), against a bar of 15% and 90% for predicting no change", "least_change_taken_as_resolved": "57%"}, "Tauc gap": {"bar": "missed, with an error in a change of 23%, against a bar of 9% and 39% for predicting no change", "least_change_taken_as_resolved": "26%"}, "mean bond length": {"bar": "missed, with an error in a change of 2.7% among films, against a bar of 2% and 22% for predicting no change", "least_change_taken_as_resolved": "4%"}, "mean coordination number": {"bar": "missed, with an error in a change of 13% (15% among films), against a bar of 10% and 69% for predicting no change", "least_change_taken_as_resolved": "17%"}}}, "atoms_in_the_cell": {"Ca": 8, "La": 9, "N": 21, "O": 40, "Si": 25}, "density_g_per_cm3": 3.815, "youngs_modulus_gpa": 84.419, "mean_coordination": 5.143, "mean_bond_length_angstrom": 2.123, "formation_energy_ev_per_atom": -2.572, "static_dielectric_constant": 12.48, "refractive_index": 1.876, "tauc_gap_ev": 4.626, "bulk_modulus_gpa": 72.835, "shear_modulus_gpa": 32.299, "electronic_dielectric_constant": 3.432, "hse06_gap_between_levels_at_gamma_ev": 4.451, "failures": [], "structure_from_the_learned_potential": {"cubic_cell_side_angstrom": 11.203, "positions_angstrom": {"Ca": [[8.931, 9.925, 2.416], [3.575, 9.126, 5.87], [0.15, 11.013, 6.926], [7.981, 1.512, 0.603], [3.675, 1.309, 7.718], [6.517, 8.0, 3.156], [7.644, 9.853, 5.944], [10.346, 4.17, 7.307]], "La": [[9.766, 1.807, 4.493], [8.471, 7.717, 10.261], [1.371, 8.143, 9.083], [6.222, 4.7, 9.138], [4.088, 5.508, 0.576], [4.023, 0.947, 1.706], [11.185, 5.461, 0.451], [10.03, 5.796, 4.007], [6.981, 4.705, 5.169]], "N": [[10.768, 3.587, 9.657], [0.563, 0.902, 10.618], [3.916, 5.344, 8.75], [2.565, 0.048, 3.58], [8.747, 3.704, 0.478], [1.2, 3.374, 0.648], [3.421, 0.83, 10.473], [2.263, 8.629, 2.321], [0.438, 10.202, 2.016], [5.481, 1.613, 3.599], [2.787, 6.904, 6.594], [2.32, 3.076, 9.446], [0.948, 9.379, 4.873], [7.088, 8.524, 7.948], [5.76, 2.809, 6.167], [2.084, 2.762, 3.287], [9.671, 10.972, 0.455], [4.227, 8.249, 8.293], [11.126, 6.262, 6.16], [8.472, 6.247, 6.788], [1.912, 9.659, 10.792]], "O": [[6.912, 10.227, 3.668], [1.985, 10.955, 8.374], [6.161, 7.039, 9.894], [7.256, 8.967, 1.067], [8.166, 1.125, 2.827], [7.699, 5.013, 2.94], [9.791, 8.163, 3.73], [8.889, 6.34, 1.118], [4.738, 7.194, 1.884], [9.068, 1.08, 9.617], [8.755, 5.486, 9.701], [4.435, 8.708, 3.919], [0.766, 1.375, 5.331], [4.981, 2.654, 9.166], [6.899, 7.711, 5.296], [2.668, 5.243, 2.369], [5.858, 9.621, 10.142], [6.189, 0.278, 0.792], [8.297, 3.27, 8.728], [1.515, 4.655, 7.45], [6.427, 5.074, 0.534], [11.075, 1.588, 2.188], [5.26, 0.07, 6.555], [10.361, 7.368, 8.599], [9.699, 10.572, 4.778], [9.128, 3.904, 5.25], [4.288, 4.037, 4.227], [9.833, 1.713, 7.116], [10.53, 10.151, 8.968], [1.788, 4.978, 4.839], [10.979, 4.151, 2.747], [1.635, 5.802, 9.929], [5.712, 6.197, 7.05], [7.466, 0.929, 5.274], [3.32, 1.919, 5.443], [9.899, 8.669, 6.364], [4.624, 9.666, 1.412], [0.322, 7.783, 0.392], [7.309, 1.044, 7.768], [4.208, 3.115, 0.466]], "Si": [[6.024, 9.899, 0.534], [10.492, 9.121, 4.854], [10.225, 0.024, 10.083], [3.937, 8.497, 2.416], [4.738, 2.53, 4.814], [9.945, 7.122, 7.045], [8.672, 1.752, 8.21], [4.086, 6.673, 7.669], [6.862, 0.64, 3.697], [2.094, 11.139, 10.026], [1.569, 5.827, 6.229], [7.066, 7.242, 6.848], [1.571, 9.906, 3.374], [2.351, 4.724, 8.883], [11.111, 0.331, 1.13], [2.098, 1.423, 4.417], [9.181, 3.962, 10.072], [5.736, 8.411, 9.029], [0.786, 3.002, 2.182], [3.785, 2.455, 10.246], [2.736, 4.343, 3.674], [7.885, 5.011, 1.267], [1.234, 8.999, 0.984], [6.345, 1.25, 6.473], [0.847, 2.727, 10.36]]}}, "structure_relaxed_by_dft": {"cubic_cell_side_angstrom": 11.176, "positions_angstrom": {"Ca": [[8.913, 9.916, 2.423], [3.598, 9.186, 5.887], [0.133, 11.003, 6.908], [7.957, 1.507, 0.6], [3.68, 1.294, 7.722], [6.541, 7.957, 3.129], [7.635, 9.833, 5.92], [10.245, 4.195, 7.281]], "La": [[9.735, 1.821, 4.486], [8.465, 7.718, 10.236], [1.402, 8.131, 9.017], [6.222, 4.703, 9.066], [4.074, 5.484, 0.562], [3.997, 0.927, 1.714], [11.132, 5.455, 0.418], [9.958, 5.797, 3.952], [6.9, 4.731, 5.119]], "N": [[10.748, 3.552, 9.613], [0.584, 0.886, 10.592], [3.914, 5.32, 8.697], [2.575, 0.036, 3.599], [8.723, 3.691, 0.483], [1.198, 3.364, 0.642], [3.436, 0.82, 10.436], [2.265, 8.584, 2.329], [0.457, 10.169, 2.017], [5.451, 1.602, 3.59], [2.703, 6.944, 6.647], [2.336, 3.061, 9.413], [0.95, 9.349, 4.884], [7.057, 8.547, 7.899], [5.739, 2.797, 6.17], [2.085, 2.76, 3.285], [9.658, 10.941, 0.457], [4.206, 8.252, 8.292], [11.058, 6.237, 6.106], [8.428, 6.21, 6.841], [1.94, 9.614, 10.775]], "O": [[6.891, 10.195, 3.651], [1.981, 10.915, 8.352], [6.174, 7.046, 9.849], [7.264, 8.947, 1.06], [8.146, 1.127, 2.812], [7.628, 5.037, 2.909], [9.774, 8.153, 3.7], [8.858, 6.336, 1.121], [4.751, 7.139, 1.907], [9.049, 1.075, 9.594], [8.784, 5.474, 9.696], [4.435, 8.648, 3.953], [0.751, 1.368, 5.318], [5.011, 2.662, 9.165], [6.942, 7.667, 5.261], [2.672, 5.239, 2.358], [5.859, 9.623, 10.127], [6.173, 0.277, 0.842], [8.276, 3.261, 8.691], [1.474, 4.649, 7.434], [6.405, 5.052, 0.482], [11.067, 1.574, 2.2], [5.235, 0.045, 6.523], [10.365, 7.349, 8.568], [9.679, 10.554, 4.752], [9.043, 3.914, 5.211], [4.291, 4.035, 4.227], [9.794, 1.704, 7.081], [10.498, 10.117, 8.943], [1.819, 4.992, 4.837], [10.944, 4.137, 2.755], [1.66, 5.79, 9.911], [5.671, 6.223, 7.011], [7.443, 0.923, 5.258], [3.303, 1.918, 5.449], [9.845, 8.645, 6.343], [4.624, 9.607, 1.434], [0.305, 7.764, 0.386], [7.275, 1.007, 7.761], [4.192, 3.097, 0.486]], "Si": [[6.015, 9.871, 0.55], [10.468, 9.1, 4.844], [10.211, 0.02, 10.065], [3.936, 8.436, 2.447], [4.724, 2.518, 4.816], [9.903, 7.098, 7.024], [8.637, 1.73, 8.185], [4.054, 6.68, 7.654], [6.837, 0.64, 3.679], [2.111, 11.093, 10.009], [1.531, 5.827, 6.219], [7.058, 7.237, 6.835], [1.578, 9.868, 3.383], [2.349, 4.704, 8.847], [11.1, 0.321, 1.133], [2.09, 1.418, 4.414], [9.167, 3.93, 10.048], [5.729, 8.426, 8.999], [0.787, 2.999, 2.176], [3.799, 2.446, 10.226], [2.74, 4.34, 3.668], [7.85, 5.001, 1.238], [1.241, 8.962, 0.986], [6.322, 1.235, 6.459], [0.862, 2.717, 10.326]]}}, "run_times": ["melt and quench on the learned potential PET-MAD-S 1.6 (with VASP's single points, to correct its pressure), 6 runs (101 to 103 atoms): 6,497 to 7,190 s each on 4 vCPUs (AMD EPYC).", "r²SCAN+rVV10 relaxation in VASP, 6 runs (101 to 103 atoms): 371 to 2,497 s each on 16 vCPUs (AMD EPYC, Intel Xeon).", "r²SCAN response to a field in VASP, 4 runs (101 to 103 atoms): 2,423 to 3,950 s each on 16 vCPUs (AMD EPYC).", "r²SCAN+rVV10 force constants in VASP, 4 runs (101 to 103 atoms): 602 to 830 s each on 16 vCPUs (AMD EPYC, Intel Xeon).", "r²SCAN+rVV10 elastic constants in VASP, 6 runs (101 to 103 atoms): 918 to 1,447 s each on 16 vCPUs (AMD EPYC, Intel Xeon).", "HSE06 levels in VASP, 4 runs (101 to 103 atoms): 305 to 371 s each on 16 vCPUs (AMD EPYC, Intel Xeon).", "r²SCAN optical spectrum in VASP, 4 runs (101 to 103 atoms): 679 to 1,697 s each on 16 vCPUs (AMD EPYC, Intel Xeon)."]}